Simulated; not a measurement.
{"formula": "Sc4As3Se", "space_group": "Cmmm", "property": "orbital make-up of the electronic states", "method": {"name": "r²SCAN, with Löwdin's projections of the states", "program": "our DFT code", "known_error": "In our tests on 61 crystals, our DFT code and VASP agreed within 0.05 eV on a centre and 1 point on a share nine times in ten, but another choice of orbitals often changes a share by 10 to 60% of itself, and typically moves a centre by 0.1 eV, or by 0.3 for an early metal's d and 0.7 for a metal's p."}, "notes": ["Our DFT code projects the states on free atoms' orbitals, made orthogonal by Löwdin's method, and our own script averages over energy, so counts and shares are approximate.", "A shell's centre is the mean energy of the middle 80% of its filled states, over all its element's atoms, and its marks are the means around their 10% and 90% points. Its count includes its share of the bonds, so a formally empty shell has one too.", "Energies are from the Fermi level, and states are counted down to −17 eV. A shell may have gaps between its marks, so its centre is a mean and needn't be a level. Weight in a distant band can pull a mark far out, and the centre too.", "Densities of states are of both spins, and are converged to about 5%, except beside narrow peaks and in dips. Those at the Fermi level are averaged over about 0.1 eV, so beside a steep edge they take in its tail.", "The rest of the states lies in shells that aren't named, such as most elements' outer s, or in no orbital, as between the atoms. Most metals' empty p shells aren't projected on, so their neighbours' counts and shares take in part of that weight.", "The d shell of Sc is wide enough to take in part of the neighbours' states, so its weight in the filled states and at the Fermi level can be too high.", "These states are calculated without spin–orbit coupling, which would split Se 4p."], "values": {"filled_shells": {"Sc 3d": {"electrons_per_atom": 1.8, "centre_eV": -3.18, "lower_mark_eV": null, "upper_mark_eV": -0.9}, "As 4s": {"electrons_per_atom": 1.6, "centre_eV": -11.35, "lower_mark_eV": -12.0, "upper_mark_eV": -10.5}, "As 4p": {"electrons_per_atom": 4.1, "centre_eV": -3.23, "lower_mark_eV": -5.0, "upper_mark_eV": -2.0}, "Se 4p": {"electrons_per_atom": 4.8, "centre_eV": -4.78, "lower_mark_eV": -5.8, "upper_mark_eV": -3.0}}, "states_at_the_fermi_level_per_eV_per_atom": 0.24, "mean_states_per_eV_per_atom_in_ranges_from_the_fermi_level": {"−1.5 to 0 eV": 0.12, "−0.3 to 0 eV": 0.2, "0 to 0.3 eV": 0.33, "0 to 1.5 eV": 0.7}, "shares_at_the_fermi_level_percent": {"Sc 3d": 83, "As 4p": 9, "Se 4p": 2, "the rest": 5}, "states_at_the_fermi_level_per_eV_per_atom_of_its_element": {"Sc 3d": 0.4, "As 4s": 0.002, "As 4p": 0.056, "Se 4p": 0.046}}, "structure": {"cell": {"a": 7.749, "b": 10.932, "c": 3.865}, "sites": [["Sc", "4g", 0.2578, 0, 0], ["Sc", "4j", 0, 0.2533, 0.5], ["As", "2c", 0.5, 0, 0.5], ["As", "4e", 0.25, 0.25, 0], ["Se", "2d", 0, 0, 0.5]], "relaxed_in": "r²SCAN", "starting_structure": "a calculated one from the Alexandria database"}, "ground_state": {"method": "r²SCAN", "program": "our DFT code", "energy_above_hull_meV_per_atom": 1, "magnetic_order": "none"}, "notes_on_the_results": {"notes": ["Part of Sc 3d lies far down, among the s bands, which pull its lower mark down to −8.1 eV, so that isn't given as a value.", "Within 1.5 eV of the Fermi level the density of states, per eV and atom and averaged over about 0.1 eV, is highest (1.41) at the upper end of that range. Within 1.5 eV of the Fermi level it is lowest (0.067) at −0.90 eV."]}, "run_times": {"this_property": ["Our DFT code, r²SCAN single point with density of states (8 atoms, 324 k-points, 2,057-point k-mesh for the density of states): 21 s on 16 vCPUs (AMD EPYC)."]}}